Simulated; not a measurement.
{"formula": "NaCrTiS4", "space_group": "Cm", "property": "band gap and magnetic moments under pressure", "method": {"name": "r²SCAN, from cells of slightly less and more volume with the shape and atoms relaxed, at 0 K", "program": "dft", "known_error": "In our tests of r²SCAN on nine mostly stiff crystals without moments, the gap's dE/d ln V was on average 1.0 eV from the measured one and its dE/dP 7 meV per GPa, though a soft crystal's error per GPa can be many times that, and those tests say nothing of a magnet's slopes."}, "notes": ["The remaining notes are on the crystal's structure and ground state.", "r²SCAN can choose the wrong magnetic order, or give one to a crystal that really has none."], "caution": "Some of these results are doubtful; see the notes after them.", "values": {"gap_slope_with_pressure_meV_per_GPa": -22.7, "gap_slope_with_log_volume_eV": 0.92, "least_direct_gap_slope_with_log_volume_eV": 0.92, "log_moment_slope_with_log_volume": 0.13, "hydrostatic_bulk_modulus_GPa": 40.3}, "structure": {"cell": {"a": 13.857, "b": 3.499, "c": 5.927, "beta": 97}, "sites": [["Na", "2a", 0, 0, 0], ["Cr", "2a", 0.2509, 0, 0.1139], ["Ti", "2a", 0.7503, 0, 0.5927], ["S", "2a", 0.1482, 0, 0.4147], ["S", "2a", 0.3489, 0, 0.8051], ["S", "2a", 0.6542, 0, 0.9195], ["S", "2a", 0.8519, 0, 0.3023]], "relaxed_in": "r²SCAN", "starting_structure": "a calculated one, made by putting other elements into a structure from the Materials Project or the Crystallography Open Database and relaxing it with the learned potential PET-OMat"}, "ground_state": {"method": "r²SCAN", "program": "dft", "energy_above_hull_meV_per_atom": 0, "band_gap_eV": 0.62, "magnetic_order": "antiferromagnetic"}, "notes_on_the_results": {"notes": ["With 2% less and more volume (steps of 0.02 in ln V), and the shape and atoms relaxed, in the same magnetic order, the pressure changes by +0.85 and −0.76 GPa, which is a bulk modulus of 40.3 GPa. Each 1% of volume changes a by 0.57%, b by 0.19% and c by 0.21%, and the angles too.", "The r²SCAN gap changes by −18 meV when squeezed and by +19 meV when stretched, so dE/d ln V is 0.92 eV and dE/dP is −22.7 meV per GPa.", "The least direct gap changes by −18 meV when squeezed and by +19 meV when stretched, so its dE/d ln V is 0.92 eV and its dE/dP is −22.9 meV per GPa.", "The integral of the spin density's size, which is 0.49 μB per atom, changes by −0.27% when squeezed and by +0.26% when stretched, so d ln m/d ln V is 0.13.", "Its elastic constants didn't settle whether the structure is mechanically stable, and these results are for it with its symmetry kept.", "A slope of under 1 eV in the volume is within the method's error, so even its sign is unsure.", "The remaining notes are on the crystal's structure and ground state.", "Without a U, the gap in r²SCAN of a compound with moments on an open d shell can be several times too narrow."]}, "run_times": {"this_property": ["r²SCAN relaxation in a fixed cell, 9 runs (14 atoms, 180 k-points, spin-polarised): from 10 s (1 step) to 58 s (5 steps) on 16 vCPUs, summing to 3.6 min.", "r²SCAN single point with band energies, 3 runs (14 atoms, 180 k-points, spin-polarised): from 15 s (bands at 61 k-points) to 19 s (bands at 60 k-points) on 16 vCPUs (AMD EPYC), summing to 53 s.", "Together these used 72 vCPU-minutes."]}}